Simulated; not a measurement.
{"series": "Exchange of F in WF4 with a co-reactant, in the gas", "what_changes": "the co-reactant", "about": "These values are gathered from the members' own records, and the series may have further members that aren't given here. A pair of members is compared in the methods that have both. The methods disagree on it if two put it in opposite orders, each by more than any stated margin, and it's otherwise too close to tell if one is within that margin. Signs are counted likewise. A percentage is null where the mean size is within the margin. Agreement between methods doesn't show that they're right.", "quantities": [{"quantity": "the reaction's enthalpy at 298 K, in kJ/mol", "methods_and_checks": ["Single points, in Gaussian bases, on PBE0-D3(BJ) structures, with shared vibrational and spin–orbit terms. CCSD(T) is in a triple-zeta basis, with MP2's correction to quadruple zeta. A member may never have been made. The check that follows covers only the members that are marked as within it. On 30 measured exchange enthalpies (nearly all the mean, per ligand, of replacing all of a centre's halides, methyls or hydrides with HF or water), ωB97M-V is off by a mean of 5 kJ/mol (11%), and passes the marks that were set beforehand."], "members": [{"member": "H2, which leaves H on the centre and gives H–F", "note": "In ωB97M-V, the saddle is a mixture of spins (⟨S²⟩ is 0.30, against 0.00 for a pure singlet), and its energy isn't corrected for that.", "ωB97M-V": 108.1, "PBE0-D3(BJ)": 89.5, "r²SCAN-D4": 119.8, "ωB97M(2)": 122.0, "CCSD(T)": 116.7}, {"member": "SiH4, which leaves H on the centre and gives SiH3–F", "note": "In ωB97M-V, the saddle is a mixture of spins (⟨S²⟩ is 0.43, against 0.00 for a pure singlet), and its energy isn't corrected for that.", "ωB97M-V": -2.0, "PBE0-D3(BJ)": -10.6, "r²SCAN-D4": 5.6, "ωB97M(2)": 12.6, "CCSD(T)": 5.1}, {"member": "NH3, which leaves NH2 on the centre and gives H–F", "note": "In ωB97M-V, the saddle is a mixture of spins (⟨S²⟩ is 0.47, against 0.00 for a pure singlet), and its energy isn't corrected for that. Its own record has more doubts.", "ωB97M-V": 44.1, "PBE0-D3(BJ)": 39.1, "r²SCAN-D4": 45.3, "ωB97M(2)": 39.2, "CCSD(T)": 34.5}], "agreement": {"margin": 4.0, "all methods": {"on_each_member's_sign": {"agree": 2, "disagree": 1}, "on_each_pair's_order": {"agree": 3, "disagree": 0}}, "PBE0-D3(BJ) against ωB97M-V": {"on_each_member's_sign": {"agree": 2, "disagree": 0, "too_close_to_tell": 1}, "on_each_pair's_order": {"agree": 3, "disagree": 0}, "mean_difference": -10.7, "mean_absolute_difference_as_percent_of_the_mean_size": 20.9, "mean_absolute_difference_in_changes_between_members_as_percent_of_their_mean_size": 12.4}, "r²SCAN-D4 against ωB97M-V": {"on_each_member's_sign": {"agree": 2, "disagree": 0, "too_close_to_tell": 1}, "on_each_pair's_order": {"agree": 3, "disagree": 0}, "mean_difference": 6.83, "mean_absolute_difference_as_percent_of_the_mean_size": 13.3, "mean_absolute_difference_in_changes_between_members_as_percent_of_their_mean_size": 9.5}, "ωB97M(2) against ωB97M-V": {"on_each_member's_sign": {"agree": 2, "disagree": 0, "too_close_to_tell": 1}, "on_each_pair's_order": {"agree": 3, "disagree": 0}, "mean_difference": 7.87, "mean_absolute_difference_as_percent_of_the_mean_size": 21.7, "mean_absolute_difference_in_changes_between_members_as_percent_of_their_mean_size": 17.7}, "CCSD(T) against ωB97M-V": {"on_each_member's_sign": {"agree": 2, "disagree": 0, "too_close_to_tell": 1}, "on_each_pair's_order": {"agree": 3, "disagree": 0}, "mean_difference": 2.03, "mean_absolute_difference_as_percent_of_the_mean_size": 16.4, "mean_absolute_difference_in_changes_between_members_as_percent_of_their_mean_size": 16.5}}}, {"quantity": "the saddle point's enthalpy over the separate reactants at 298 K, in kJ/mol", "methods_and_checks": ["Single points, in Gaussian bases, on PBE0-D3(BJ) structures, with shared vibrational and spin–orbit terms. CCSD(T) is in a triple-zeta basis, with MP2's correction to quadruple zeta. A member may never have been made. The check that follows covers only the members that are marked as within it. A check on 9 measured activation energies (of β-hydride elimination from alkyls of B, Al and Ga, and of the decay of SiH4, Si2H6 and GeH4) missed its marks, as only 5 gave a saddle in PBE0. With ωB97M-V added for such saddles, 9 of the same cases give one, and ωB97M-V is off by a mean of 10 kJ/mol (6.3%), and most on Si2H6, whose saddle lies under its products. Its changes between like molecules are 83% off, and too few are clear for a verdict. Any complex of the two reactants isn't calculated here. Where a Lewis acid meets a base such as NH3 or H2O, the barrier from their complex can be higher by 100 kJ/mol or more."], "members": [{"member": "H2, which leaves H on the centre and gives H–F", "note": "The saddle is a singlet, and leads to products of that spin or to their complex. Reaching the triplet product needs a change of spin, and a saddle in that spin may lie lower. Oxidative addition followed by reductive elimination, a common path on a centre with d electrons to spare, wasn't searched. In ωB97M-V, the saddle is a mixture of spins (⟨S²⟩ is 0.30, against 0.00 for a pure singlet), and its energy isn't corrected for that.", "ωB97M-V": 133.5, "PBE0-D3(BJ)": 117.4, "r²SCAN-D4": 118.6, "ωB97M(2)": 138.0, "CCSD(T)": 143.2}, {"member": "SiH4, which leaves H on the centre and gives SiH3–F", "note": "The saddle is a singlet, and leads to products of that spin or to their complex. Reaching the triplet product needs a change of spin, and a saddle in that spin may lie lower. Oxidative addition followed by reductive elimination, a common path on a centre with d electrons to spare, wasn't searched. In ωB97M-V, the saddle is a mixture of spins (⟨S²⟩ is 0.43, against 0.00 for a pure singlet), and its energy isn't corrected for that.", "ωB97M-V": 53.0, "PBE0-D3(BJ)": 44.1, "r²SCAN-D4": 42.3, "ωB97M(2)": 60.2, "CCSD(T)": 63.8}, {"member": "NH3, which leaves NH2 on the centre and gives H–F", "note": "In ωB97M-V, the saddle is a mixture of spins (⟨S²⟩ is 0.47, against 0.00 for a pure singlet), and its energy isn't corrected for that. Its own record has more doubts.", "ωB97M-V": 57.1, "PBE0-D3(BJ)": 44.6, "r²SCAN-D4": 44.6, "ωB97M(2)": 63.0, "CCSD(T)": 65.7}], "agreement": {"margin": 4.0, "all methods": {"on_each_member's_sign": {"agree": 3, "disagree": 0}, "on_each_pair's_order": {"agree": 2, "disagree": 0, "too_close_to_tell": 1}}, "PBE0-D3(BJ) against ωB97M-V": {"on_each_member's_sign": {"agree": 3, "disagree": 0}, "on_each_pair's_order": {"agree": 2, "disagree": 0, "too_close_to_tell": 1}, "mean_difference": -12.5, "mean_absolute_difference_as_percent_of_the_mean_size": 15.4, "mean_absolute_difference_in_changes_between_members_as_percent_of_their_mean_size": 8.9}, "r²SCAN-D4 against ωB97M-V": {"on_each_member's_sign": {"agree": 3, "disagree": 0}, "on_each_pair's_order": {"agree": 2, "disagree": 0, "too_close_to_tell": 1}, "mean_difference": -12.7, "mean_absolute_difference_as_percent_of_the_mean_size": 15.6, "mean_absolute_difference_in_changes_between_members_as_percent_of_their_mean_size": 5.2}, "ωB97M(2) against ωB97M-V": {"on_each_member's_sign": {"agree": 3, "disagree": 0}, "on_each_pair's_order": {"agree": 2, "disagree": 0, "too_close_to_tell": 1}, "mean_difference": 5.87, "mean_absolute_difference_as_percent_of_the_mean_size": 7.2, "mean_absolute_difference_in_changes_between_members_as_percent_of_their_mean_size": 3.4}, "CCSD(T) against ωB97M-V": {"on_each_member's_sign": {"agree": 3, "disagree": 0}, "on_each_pair's_order": {"agree": 2, "disagree": 0, "too_close_to_tell": 1}, "mean_difference": 9.7, "mean_absolute_difference_as_percent_of_the_mean_size": 11.9, "mean_absolute_difference_in_changes_between_members_as_percent_of_their_mean_size": 2.7}}}]}